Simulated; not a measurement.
{"pair": "Cl–La", "atomic_numbers": [17, 57], "series": ["Short-range repulsion between Cl and another atom", "Short-range repulsion between La and another atom"], "about": "The energy of two neutral atoms as they're pushed together, over that of the separate atoms in the same method. It sets how an ion scatters and slows in plasma etching, sputtering and implantation. Each value is that of the lowest electronic state found with the nuclei at rest. A real collision can be too fast to stay in that state, and can eject electrons, and in a solid the neighbours change the last few eV.", "method": "All-electron calculations in PySCF, spin-unrestricted, with scalar relativity (spin-free X2C), Gaussian nuclei, density fitting and no spin–orbit coupling. The basis is Dyall's uncontracted all-electron triple-zeta one, to which we added even-tempered diffuse functions, and d and f functions in its gaps. It has no counterpoise correction. Of the functionals, r²SCAN is the main one, and only ωB97M-V has a term for dispersion.", "search": "At each distance r²SCAN searched the spins and the numbers of filled σ, π, δ and φ orbitals, in the like double-zeta basis, with real orbitals and the symmetry C2v. It moved one electron at a time, tried the neighbouring distances' configurations and orbitals, and tried opposite spins on the two atoms. The other methods ranked up to twelve of its configurations within 2 eV of its lowest, in that basis. Its own lowest few and each of theirs were then run in the triple-zeta basis, where each method gives its lowest. They all start from r²SCAN's orbitals, so they can miss a state that it puts higher or lacks, as where Hartree–Fock would part the two spins further, or slide into another of the same symmetry. No solution's stability was tested, so one may be a saddle point, and too high. For each free atom, up to eight within 2 eV were run in every method. A d-block atom was also run from every high-spin filling of its s and d orbitals, and of their hybrids. Under about 100 eV, Hartree–Fock then made a like search of its own for the pair, and gives the lower of its two results. MP2 and CCSD(T) weren't run on that search's states.", "correlated_methods": "CCSD(T) is unrestricted MP2 in the triple-zeta basis, plus the difference between CCSD(T) and MP2 in the double-zeta one, without its highest empty orbitals. For the pair it's the lowest over the configurations that are lowest in r²SCAN, ωB97M-V or MP2. A run with an amplitude over 0.6 has broken down, and isn't counted, for the pair or for an atom. CCSD(T) also needs the same Hartree–Fock determinant in both bases. So under 100 eV it isn't given where a jump in the difference between their MP2 correlation energies suggests otherwise, as at about 0.2% of points. MP2 and CCSD(T) correlate the outer 28 of the 74 electrons, and are given only at distances where a gap still lies between those and the rest. In MP2 tests of four heavy pairs that freeze shallow shells, that raised the repulsion by up to 4% at 20 to 110 eV, and by up to 16% at a few eV.", "formulas": "ZBL, Kr–C and Molière aren't calculations of this pair. They're the general screened Coulomb formulas that simulators of sputtering and implantation use, with the last two on Firsov's screening length, as in SDTrimSP's manual (Mutzke et al., report IPP 2019-02).", "numerical_checks": "A sample of 89 pairs was searched again, about twice as widely. Atoms with open d shells are the hardest to search, and there is one such atom in 39 of those pairs, and two in 14. Of the sample's 1845 distances, the second search was over 0.05 eV lower at 5 (at worst by 0.08 eV, for Mg–La at 2.2 Å, or 4% of its energy of 2.11 eV), and the first at 4 (at worst by 0.12 eV, for Br–Zr at 2 Å, or 7.1% of its energy of -1.67 eV). At 24 test geometries of 12 pairs, a much finer grid, exact integrals on the same density, and dropping fewer nearly dependent functions each moved r²SCAN's repulsion by at most 0.004 eV, and at most 0.7%.", "lab_check": "This sort of pair hasn't been checked against measurements, which we have only for pairs of noble gases. Pairs of noble gases missed our check against 26 curves of 14 pairs, which were fitted to the scattering of fast beams between 1954 and 1974, and mostly come from one review (Leonas, Sov. Phys. Usp. 15, 266 (1973)). At the middles of those curves, from 0.4 to 78 eV, r²SCAN's closest approach is off by a mean 5.4% (the mark was 5%, the signed mean is +3.7% and the worst 13%), CCSD(T)'s by 5.4% and the ZBL formula's by 9.7%. In its changes between pairs, of a mean 0.61 Å, r²SCAN is off by 21% (the mark was a third), with the right sign in 219 of the 222 over 0.1 Å.", "doubts": ["CCSD(T) puts the free La atom's configuration that is lowest in r²SCAN 0.5 eV over another. So the two methods' curves end in unlike atoms, and r²SCAN's last few eV are less sure, as are the formulas' errors against them."], "free_atoms_in_r²SCAN": {"Cl": {"spin": 1, "highest_filled_level_eV": -8.44}, "La": {"spin": 3, "highest_filled_level_eV": -2.94, "spin_in_other_methods": {"LDA": 1, "PBE0": 1, "MP2": 1, "CCSD(T)": 1}}}, "energies_eV": [{"distance_Å": 0.25, "r²SCAN": 9845.3, "LDA": 9821.9, "PBE0": 9841.9, "ωB97M-V": 9847.1, "Hartree–Fock": 9865.1, "ZBL": 10015.5, "Kr–C": 9666.3, "Molière": 9709.1}, {"distance_Å": 0.3, "r²SCAN": 6441.4, "LDA": 6423.0, "PBE0": 6439.3, "ωB97M-V": 6443.6, "Hartree–Fock": 6459.3, "ZBL": 6484.8, "Kr–C": 6284.9, "Molière": 6548.4}, {"distance_Å": 0.35, "r²SCAN": 4332.2, "LDA": 4316.6, "PBE0": 4330.6, "ωB97M-V": 4334.1, "Hartree–Fock": 4347.8, "ZBL": 4383.2, "Kr–C": 4256.3, "Molière": 4621.2}, {"distance_Å": 0.4, "r²SCAN": 3037.9, "LDA": 3024.0, "PBE0": 3037.2, "ωB97M-V": 3040.2, "Hartree–Fock": 3054.5, "MP2": 3047.8, "CCSD(T)": 3048.7, "ZBL": 3064.1, "Kr–C": 2973.8, "Molière": 3366.4}, {"distance_Å": 0.45, "r²SCAN": 2207.3, "LDA": 2194.4, "PBE0": 2206.5, "ωB97M-V": 2209.0, "Hartree–Fock": 2223.4, "MP2": 2216.4, "CCSD(T)": 2217.5, "ZBL": 2200.5, "Kr–C": 2130.5, "Molière": 2508.9}, {"distance_Å": 0.5, "r²SCAN": 1647.4, "LDA": 1635.8, "PBE0": 1647.0, "ωB97M-V": 1649.0, "Hartree–Fock": 1663.5, "MP2": 1656.6, "CCSD(T)": 1657.7, "ZBL": 1615.7, "Kr–C": 1558.4, "Molière": 1901.5}, {"distance_Å": 0.6, "r²SCAN": 942.9, "LDA": 933.5, "PBE0": 942.9, "ωB97M-V": 944.4, "Hartree–Fock": 957.7, "MP2": 950.6, "CCSD(T)": 951.9, "ZBL": 917.3, "Kr–C": 876.7, "Molière": 1131.8}, {"distance_Å": 0.7, "r²SCAN": 567.2, "LDA": 559.9, "PBE0": 567.8, "ωB97M-V": 568.8, "Hartree–Fock": 580.7, "MP2": 573.7, "CCSD(T)": 574.9, "ZBL": 548.8, "Kr–C": 519.6, "Molière": 696.0}, {"distance_Å": 0.8, "r²SCAN": 366.9, "LDA": 361.4, "PBE0": 367.7, "ωB97M-V": 368.5, "Hartree–Fock": 378.7, "MP2": 372.1, "CCSD(T)": 373.3, "ZBL": 341.3, "Kr–C": 320.2, "Molière": 437.6}, {"distance_Å": 0.9, "r²SCAN": 245.6, "LDA": 240.5, "PBE0": 246.2, "ωB97M-V": 246.9, "Hartree–Fock": 257.4, "MP2": 249.4, "CCSD(T)": 250.9, "ZBL": 218.7, "Kr–C": 203.2, "Molière": 279.7}, {"distance_Å": 1.0, "r²SCAN": 167.3, "LDA": 163.1, "PBE0": 167.9, "ωB97M-V": 168.7, "Hartree–Fock": 177.4, "MP2": 170.5, "CCSD(T)": 171.9, "ZBL": 143.7, "Kr–C": 131.8, "Molière": 181.0}, {"distance_Å": 1.1, "r²SCAN": 113.6, "LDA": 110.1, "PBE0": 114.2, "ωB97M-V": 114.9, "Hartree–Fock": 122.1, "MP2": 116.9, "CCSD(T)": 117.8, "ZBL": 96.4, "Kr–C": 86.99, "Molière": 118.4}, {"distance_Å": 1.2, "r²SCAN": 75.75, "LDA": 72.69, "PBE0": 76.27, "ωB97M-V": 76.98, "Hartree–Fock": 83.15, "MP2": 78.3, "CCSD(T)": 79.28, "ZBL": 65.89, "Kr–C": 58.16, "Molière": 78.04}, {"distance_Å": 1.3, "r²SCAN": 50.16, "LDA": 47.35, "PBE0": 50.44, "ωB97M-V": 50.87, "Hartree–Fock": 56.77, "MP2": 51.95, "CCSD(T)": 52.72, "ZBL": 45.8, "Kr–C": 39.28, "Molière": 51.82}, {"distance_Å": 1.4, "r²SCAN": 32.98, "LDA": 30.56, "PBE0": 33.11, "ωB97M-V": 33.56, "Hartree–Fock": 38.29, "MP2": 34.35, "CCSD(T)": 34.96, "ZBL": 32.33, "Kr–C": 26.75, "Molière": 34.61}, {"distance_Å": 1.5, "r²SCAN": 20.91, "LDA": 18.88, "PBE0": 21.02, "ωB97M-V": 21.43, "Hartree–Fock": 25.45, "MP2": 21.78, "CCSD(T)": 22.42, "ZBL": 23.14, "Kr–C": 18.34, "Molière": 23.23}, {"distance_Å": 1.6, "r²SCAN": 12.59, "LDA": 10.49, "PBE0": 12.55, "ωB97M-V": 12.71, "Hartree–Fock": 16.52, "MP2": 12.9, "CCSD(T)": 13.52, "ZBL": 16.79, "Kr–C": 12.64, "Molière": 15.67}, {"distance_Å": 1.8, "r²SCAN": 2.731, "LDA": 0.856, "PBE0": 2.498, "ωB97M-V": 2.551, "Hartree–Fock": 5.522, "MP2": 2.537, "CCSD(T)": 3.097, "ZBL": 9.142, "Kr–C": 6.087, "Molière": 7.205}, {"distance_Å": 2.0, "r²SCAN": -2.112, "LDA": -3.595, "PBE0": -2.252, "ωB97M-V": -2.32, "Hartree–Fock": 0.014, "MP2": -2.428, "CCSD(T)": -1.955, "ZBL": 5.178, "Kr–C": 2.971, "Molière": 3.355}, {"distance_Å": 2.2, "r²SCAN": -4.359, "LDA": -5.444, "PBE0": -4.316, "ωB97M-V": -4.487, "Hartree–Fock": -2.669, "MP2": -4.628, "CCSD(T)": -4.24, "ZBL": 3.027, "Kr–C": 1.466, "Molière": 1.578}], "closest_approach": {"about": "The turning point of a head-on collision with that energy in the centre-of-mass frame, by interpolating each method's energies.", "values": [{"energy_eV": 1, "distance_Å": {"r²SCAN": 1.856, "LDA": 1.795, "PBE0": 1.848, "ωB97M-V": 1.849, "Hartree–Fock": 1.952, "MP2": 1.848, "CCSD(T)": 1.866, "ZBL": 2.642, "Kr–C": 2.309, "Molière": 2.322}, "formulas'_errors_in_%_of_r²SCAN's_distance": {"ZBL": 42.4, "Kr–C": 24.4, "Molière": 25.1}, "of_the_methods_but_Hartree–Fock": {"spread_in_%_of_r²SCAN's_distance": 3.8, "against_ZBL": "all stop the atoms closer together"}}, {"energy_eV": 3, "distance_Å": {"r²SCAN": 1.792, "LDA": 1.74, "PBE0": 1.785, "ωB97M-V": 1.787, "Hartree–Fock": 1.875, "MP2": 1.787, "CCSD(T)": 1.803, "ZBL": 2.203, "Kr–C": 1.997, "Molière": 2.029}, "formulas'_errors_in_%_of_r²SCAN's_distance": {"ZBL": 23.0, "Kr–C": 11.5, "Molière": 13.2}, "of_the_methods_but_Hartree–Fock": {"spread_in_%_of_r²SCAN's_distance": 3.5, "against_ZBL": "all stop the atoms closer together"}}, {"energy_eV": 10, "distance_Å": {"r²SCAN": 1.64, "LDA": 1.607, "PBE0": 1.639, "ωB97M-V": 1.641, "Hartree–Fock": 1.701, "MP2": 1.643, "CCSD(T)": 1.653, "ZBL": 1.77, "Kr–C": 1.664, "Molière": 1.715}, "formulas'_errors_in_%_of_r²SCAN's_distance": {"ZBL": 7.9, "Kr–C": 1.4, "Molière": 4.6}, "of_the_methods_but_Hartree–Fock": {"spread_in_%_of_r²SCAN's_distance": 2.8, "against_ZBL": "all stop the atoms closer together"}}, {"energy_eV": 30, "distance_Å": {"r²SCAN": 1.422, "LDA": 1.404, "PBE0": 1.422, "ωB97M-V": 1.426, "Hartree–Fock": 1.46, "MP2": 1.431, "CCSD(T)": 1.436, "ZBL": 1.422, "Kr–C": 1.37, "Molière": 1.436}, "formulas'_errors_in_%_of_r²SCAN's_distance": {"ZBL": 0.0, "Kr–C": -3.6, "Molière": 1.0}, "of_the_methods_but_Hartree–Fock": {"spread_in_%_of_r²SCAN's_distance": 2.2, "against_ZBL": "they disagree on the sign"}}, {"energy_eV": 100, "distance_Å": {"r²SCAN": 1.132, "LDA": 1.124, "PBE0": 1.133, "ωB97M-V": 1.135, "Hartree–Fock": 1.152, "MP2": 1.139, "CCSD(T)": 1.142, "ZBL": 1.091, "Kr–C": 1.066, "Molière": 1.14}, "formulas'_errors_in_%_of_r²SCAN's_distance": {"ZBL": -3.6, "Kr–C": -5.8, "Molière": 0.7}, "of_the_methods_but_Hartree–Fock": {"spread_in_%_of_r²SCAN's_distance": 1.6, "against_ZBL": "all stop the atoms farther apart"}}, {"energy_eV": 300, "distance_Å": {"r²SCAN": 0.849, "LDA": 0.845, "PBE0": 0.85, "ωB97M-V": 0.851, "Hartree–Fock": 0.86, "MP2": 0.853, "CCSD(T)": 0.854, "ZBL": 0.828, "Kr–C": 0.814, "Molière": 0.884}, "formulas'_errors_in_%_of_r²SCAN's_distance": {"ZBL": -2.5, "Kr–C": -4.2, "Molière": 4.1}, "of_the_methods_but_Hartree–Fock": {"spread_in_%_of_r²SCAN's_distance": 1.1, "against_ZBL": "all stop the atoms farther apart"}}, {"energy_eV": 1000, "distance_Å": {"r²SCAN": 0.589, "LDA": 0.587, "PBE0": 0.589, "ωB97M-V": 0.589, "Hartree–Fock": 0.592, "MP2": 0.59, "CCSD(T)": 0.591, "ZBL": 0.584, "Kr–C": 0.576, "Molière": 0.625}, "formulas'_errors_in_%_of_r²SCAN's_distance": {"ZBL": -0.8, "Kr–C": -2.2, "Molière": 6.1}, "of_the_methods_but_Hartree–Fock": {"spread_in_%_of_r²SCAN's_distance": 0.6, "against_ZBL": "all stop the atoms farther apart"}}, {"energy_eV": 3000, "distance_Å": {"r²SCAN": 0.4019, "LDA": 0.4012, "PBE0": 0.4018, "ωB97M-V": 0.402, "Hartree–Fock": 0.4027, "MP2": 0.4024, "CCSD(T)": 0.4024, "ZBL": 0.4031, "Kr–C": 0.3987, "Molière": 0.4192}, "formulas'_errors_in_%_of_r²SCAN's_distance": {"ZBL": 0.3, "Kr–C": -0.8, "Molière": 4.3}, "of_the_methods_but_Hartree–Fock": {"spread_in_%_of_r²SCAN's_distance": 0.3, "against_ZBL": "all stop the atoms closer together"}}]}, "momentum_transfer_cross_section": {"about": "The classical scattering integral of 1 − cos θ over the impact area, at that energy in the centre-of-mass frame, by our own quadrature. A calculated curve counts only where it's positive, so the pair's attraction is left out. The nuclear stopping is the energy that the moving atom loses to one at rest, integrated over the impact area, and so is that area times half its loss in a head-on collision. It's for the elements' mean masses, and leaves out electronic stopping.", "values": [{"energy_eV": 100, "area_Å²": {"r²SCAN": 4.72, "LDA": 4.65, "PBE0": 4.74, "ωB97M-V": 4.75, "Hartree–Fock": 4.92, "MP2": 4.79, "CCSD(T)": 4.81, "ZBL": 4.39, "Kr–C": 4.18, "Molière": 4.71}, "formulas'_errors_in_%_of_r²SCAN's_area": {"ZBL": -7.0, "Kr–C": -11.6, "Molière": -0.3}, "nuclear_stopping": {"Cl on La": {"energy_in_the_laboratory_eV": 126, "eV_Å²": {"r²SCAN": 192.0, "ZBL": 179.0}}, "La on Cl": {"energy_in_the_laboratory_eV": 492, "eV_Å²": {"r²SCAN": 752.0, "ZBL": 700.0}}}}, {"energy_eV": 300, "area_Å²": {"r²SCAN": 2.83, "LDA": 2.8, "PBE0": 2.83, "ωB97M-V": 2.84, "Hartree–Fock": 2.91, "MP2": 2.86, "CCSD(T)": 2.87, "ZBL": 2.61, "Kr–C": 2.51, "Molière": 2.94}, "formulas'_errors_in_%_of_r²SCAN's_area": {"ZBL": -7.8, "Kr–C": -11.1, "Molière": 3.8}, "nuclear_stopping": {"Cl on La": {"energy_in_the_laboratory_eV": 377, "eV_Å²": {"r²SCAN": 345.0, "ZBL": 318.0}}, "La on Cl": {"energy_in_the_laboratory_eV": 1476, "eV_Å²": {"r²SCAN": 1350.0, "ZBL": 1250.0}}}}, {"energy_eV": 1000, "area_Å²": {"r²SCAN": 1.39, "LDA": 1.38, "PBE0": 1.39, "ωB97M-V": 1.39, "Hartree–Fock": 1.41, "MP2": 1.4, "CCSD(T)": 1.4, "ZBL": 1.35, "Kr–C": 1.31, "Molière": 1.56}, "formulas'_errors_in_%_of_r²SCAN's_area": {"ZBL": -2.9, "Kr–C": -5.7, "Molière": 11.9}, "nuclear_stopping": {"Cl on La": {"energy_in_the_laboratory_eV": 1255, "eV_Å²": {"r²SCAN": 566.0, "ZBL": 549.0}}, "La on Cl": {"energy_in_the_laboratory_eV": 4918, "eV_Å²": {"r²SCAN": 2220.0, "ZBL": 2150.0}}}}, {"energy_eV": 3000, "area_Å²": {"r²SCAN": 0.679, "LDA": 0.676, "PBE0": 0.679, "ωB97M-V": 0.68, "Hartree–Fock": 0.683, "MP2": 0.682, "CCSD(T)": 0.682, "ZBL": 0.674, "Kr–C": 0.658, "Molière": 0.755}, "formulas'_errors_in_%_of_r²SCAN's_area": {"ZBL": -0.8, "Kr–C": -3.1, "Molière": 11.1}, "nuclear_stopping": {"Cl on La": {"energy_in_the_laboratory_eV": 3766, "eV_Å²": {"r²SCAN": 829.0, "ZBL": 822.0}}, "La on Cl": {"energy_in_the_laboratory_eV": 14755, "eV_Å²": {"r²SCAN": 3250.0, "ZBL": 3220.0}}}}]}, "electronic_states": {"about": "In r²SCAN. The screening is the energy as a share of the bare nuclei's repulsion. The spin is the excess of electrons with one spin over those with the other, or 2S. Where S² is well over S(S + 1), the determinant mixes several spin states, and its spin needn't be the true ground state's. Other methods' spins are given where their lowest configuration's differs. A dipole is positive if the second atom's end is. The next configuration's energy is over the lowest's, and is given only where one that was run lies within 1 eV. It has to differ in its numbers of σ, π, δ or φ electrons, or of doubly filled orbitals.", "values": [{"distance_Å": 0.25, "screening": 0.176, "electrons": "27 σ, 31 π, 12 δ, 4 φ", "spin": 2, "S²": 2.01, "highest_filled_level_eV": -3.76, "dipole_D": -0.33, "next_configuration_eV": 0.14, "starts_tried": 17}, {"distance_Å": 0.3, "screening": 0.138, "electrons": "28 σ, 32 π, 12 δ, 2 φ", "spin": 0, "S²": 1.0, "highest_filled_level_eV": -3.64, "dipole_D": -4.91, "spin_in_other_methods": {"Hartree–Fock": 2}, "next_configuration_eV": 0.19, "starts_tried": 28}, {"distance_Å": 0.35, "screening": 0.109, "electrons": "29 σ, 32 π, 12 δ, 1 φ", "spin": 2, "S²": 2.0, "highest_filled_level_eV": -3.87, "dipole_D": -0.93, "starts_tried": 19}, {"distance_Å": 0.4, "screening": 0.0871, "electrons": "29 σ, 32 π, 12 δ, 1 φ", "spin": 2, "S²": 2.0, "highest_filled_level_eV": -2.21, "dipole_D": -3.58, "spin_in_other_methods": {"Hartree–Fock": 0, "MP2": 0, "CCSD(T)": 0}, "starts_tried": 16}, {"distance_Å": 0.45, "screening": 0.0712, "electrons": "30 σ, 32 π, 12 δ", "spin": 0, "S²": 0.0, "highest_filled_level_eV": -4.75, "dipole_D": -4.47, "starts_tried": 10}, {"distance_Å": 0.5, "screening": 0.059, "electrons": "30 σ, 32 π, 12 δ", "spin": 0, "S²": 0.0, "highest_filled_level_eV": -4.8, "dipole_D": -4.72, "starts_tried": 5}, {"distance_Å": 0.6, "screening": 0.0405, "electrons": "30 σ, 32 π, 12 δ", "spin": 0, "S²": 0.0, "highest_filled_level_eV": -4.17, "dipole_D": -2.3, "starts_tried": 7}, {"distance_Å": 0.7, "screening": 0.0285, "electrons": "30 σ, 32 π, 12 δ", "spin": 0, "S²": 0.0, "highest_filled_level_eV": -4.22, "dipole_D": 0.35, "starts_tried": 8}, {"distance_Å": 0.8, "screening": 0.021, "electrons": "30 σ, 32 π, 12 δ", "spin": 0, "S²": 0.47, "highest_filled_level_eV": -4.36, "dipole_D": 2.04, "next_configuration_eV": 0.44, "starts_tried": 15}, {"distance_Å": 0.9, "screening": 0.0158, "electrons": "30 σ, 32 π, 12 δ", "spin": 0, "S²": 0.0, "highest_filled_level_eV": -3.27, "dipole_D": 1.88, "spin_in_other_methods": {"Hartree–Fock": 2}, "next_configuration_eV": 0.44, "starts_tried": 18}, {"distance_Å": 1.0, "screening": 0.012, "electrons": "30 σ, 34 π, 10 δ", "spin": 4, "S²": 6.01, "highest_filled_level_eV": -2.97, "dipole_D": 3.24, "spin_in_other_methods": {"LDA": 0, "MP2": 0, "CCSD(T)": 0}, "next_configuration_eV": 0.11, "starts_tried": 21}, {"distance_Å": 1.1, "screening": 0.00895, "electrons": "30 σ, 34 π, 10 δ", "spin": 4, "S²": 6.01, "highest_filled_level_eV": -2.73, "dipole_D": 4.1, "next_configuration_eV": 0.18, "starts_tried": 23}, {"distance_Å": 1.2, "screening": 0.00651, "electrons": "31 σ, 33 π, 10 δ", "spin": 4, "S²": 6.01, "highest_filled_level_eV": -2.47, "dipole_D": 3.29, "spin_in_other_methods": {"LDA": 2, "MP2": 0}, "next_configuration_eV": 0.36, "starts_tried": 31}, {"distance_Å": 1.3, "screening": 0.00467, "electrons": "32 σ, 32 π, 10 δ", "spin": 0, "S²": 1.01, "highest_filled_level_eV": -2.38, "dipole_D": 1.47, "spin_in_other_methods": {"LDA": 2, "PBE0": 2, "Hartree–Fock": 4, "CCSD(T)": 2}, "next_configuration_eV": 0.45, "starts_tried": 20}, {"distance_Å": 1.4, "screening": 0.00331, "electrons": "33 σ, 32 π, 9 δ", "spin": 2, "S²": 2.01, "highest_filled_level_eV": -2.65, "dipole_D": -2.15, "next_configuration_eV": 0.16, "starts_tried": 21}, {"distance_Å": 1.5, "screening": 0.00225, "electrons": "33 σ, 32 π, 9 δ", "spin": 2, "S²": 2.01, "highest_filled_level_eV": -2.71, "dipole_D": -1.2, "spin_in_other_methods": {"MP2": 0, "CCSD(T)": 0}, "next_configuration_eV": 0.51, "starts_tried": 20}, {"distance_Å": 1.6, "screening": 0.00144, "electrons": "33 σ, 32 π, 9 δ", "spin": 2, "S²": 2.0, "highest_filled_level_eV": -2.51, "dipole_D": -0.37, "spin_in_other_methods": {"LDA": 0, "PBE0": 0, "MP2": 0, "CCSD(T)": 0}, "next_configuration_eV": 0.16, "starts_tried": 18}, {"distance_Å": 1.8, "screening": 0.000352, "electrons": "34 σ, 32 π, 8 δ", "spin": 0, "S²": 0.0, "highest_filled_level_eV": -3.21, "dipole_D": -0.09, "next_configuration_eV": 0.0, "starts_tried": 16}, {"distance_Å": 2.0, "screening": -0.000303, "electrons": "33 σ, 32 π, 9 δ", "spin": 2, "S²": 2.0, "highest_filled_level_eV": -2.62, "dipole_D": 1.55, "spin_in_other_methods": {"LDA": 0, "PBE0": 0, "Hartree–Fock": 0, "MP2": 0, "CCSD(T)": 0}, "next_configuration_eV": 0.11, "starts_tried": 18}, {"distance_Å": 2.2, "screening": -0.000687, "electrons": "33 σ, 32 π, 9 δ", "spin": 2, "S²": 2.0, "highest_filled_level_eV": -2.88, "dipole_D": 2.44, "spin_in_other_methods": {"LDA": 0, "PBE0": 0, "MP2": 0, "CCSD(T)": 0}, "next_configuration_eV": 0.29, "starts_tried": 17}]}, "convergence_with_the_basis": [{"distance_Å": 0.4, "r²SCAN_eV": {"double_zeta": 3076.1, "triple_zeta": 3037.9, "quadruple_zeta": 3027.3}, "triple_over_quadruple_in_%": 0.4}, {"distance_Å": 0.9, "r²SCAN_eV": {"double_zeta": 251.4, "triple_zeta": 245.6, "quadruple_zeta": 244.5}, "triple_over_quadruple_in_%": 0.4}, {"distance_Å": 1.4, "r²SCAN_eV": {"double_zeta": 33.69, "triple_zeta": 32.98, "quadruple_zeta": 32.76}, "triple_over_quadruple_in_%": 0.7}, {"distance_Å": 1.8, "r²SCAN_eV": {"double_zeta": 2.869, "triple_zeta": 2.731, "quadruple_zeta": 2.662}, "triple_over_quadruple_in_%": 2.6}], "against_VASP": {"about": "How close VASP's PAW files can come. These are other runs than those above: r²SCAN without spin and with Fermi smearing of 0.3 eV, for the pair and its atoms, so that both codes treat spin and occupations alike. The values are free energies. VASP had its PBE-made files, a cubic box of 11 Å and the stated cutoff. Its error is against PySCF with all electrons, and includes those of its frozen cores, its overlapping spheres, its cutoff and its box, and that of PySCF's basis. The box's reached 3.5% in tests with Cs, at 3 eV. VASP's error is given as a percentage only where the all-electron repulsion is over 3 eV. A null is a run that didn't converge or finish, as VASP's may not where its spheres overlap far.", "values": [{"distance_Å": 0.9, "all_electrons_eV": 245.8, "VASP_eV": {"Cl and La_s at 400 eV": 178.8, "Cl and La at 400 eV": 233.2, "Cl_h and La_GW at 900 eV": 244.1}, "error_in_%": {"Cl and La_s at 400 eV": -27.3, "Cl and La at 400 eV": -5.1, "Cl_h and La_GW at 900 eV": -0.7}}, {"distance_Å": 1.0, "all_electrons_eV": 167.4, "VASP_eV": {"Cl and La_s at 400 eV": 131.2, "Cl and La at 400 eV": 165.0, "Cl_h and La_GW at 900 eV": 169.8}, "error_in_%": {"Cl and La_s at 400 eV": -21.6, "Cl and La at 400 eV": -1.4, "Cl_h and La_GW at 900 eV": 1.4}}, {"distance_Å": 1.1, "all_electrons_eV": 113.9, "VASP_eV": {"Cl and La_s at 400 eV": 97.38, "Cl and La at 400 eV": 113.6, "Cl_h and La_GW at 900 eV": 114.8}, "error_in_%": {"Cl and La_s at 400 eV": -14.5, "Cl and La at 400 eV": -0.2, "Cl_h and La_GW at 900 eV": 0.8}}, {"distance_Å": 1.2, "all_electrons_eV": 76.34, "VASP_eV": {"Cl and La_s at 400 eV": 72.48, "Cl and La at 400 eV": 76.3, "Cl_h and La_GW at 900 eV": 76.24}, "error_in_%": {"Cl and La_s at 400 eV": -5.1, "Cl and La at 400 eV": -0.1, "Cl_h and La_GW at 900 eV": -0.1}}, {"distance_Å": 1.3, "all_electrons_eV": 50.37, "VASP_eV": {"Cl and La_s at 400 eV": 53.63, "Cl and La at 400 eV": 50.41, "Cl_h and La_GW at 900 eV": 50.32}, "error_in_%": {"Cl and La_s at 400 eV": 6.5, "Cl and La at 400 eV": 0.1, "Cl_h and La_GW at 900 eV": -0.1}}, {"distance_Å": 1.4, "all_electrons_eV": 33.0, "VASP_eV": {"Cl and La_s at 400 eV": 39.12, "Cl and La at 400 eV": 32.9, "Cl_h and La_GW at 900 eV": 32.98}, "error_in_%": {"Cl and La_s at 400 eV": 18.6, "Cl and La at 400 eV": -0.3, "Cl_h and La_GW at 900 eV": 0.0}}, {"distance_Å": 1.5, "all_electrons_eV": 21.05, "VASP_eV": {"Cl and La_s at 400 eV": 27.57, "Cl and La at 400 eV": 20.87, "Cl_h and La_GW at 900 eV": 21.0}, "error_in_%": {"Cl and La_s at 400 eV": 31.0, "Cl and La at 400 eV": -0.9, "Cl_h and La_GW at 900 eV": -0.2}}, {"distance_Å": 1.6, "all_electrons_eV": 12.69, "VASP_eV": {"Cl and La_s at 400 eV": 17.87, "Cl and La at 400 eV": 12.49, "Cl_h and La_GW at 900 eV": 12.59}, "error_in_%": {"Cl and La_s at 400 eV": 40.8, "Cl and La at 400 eV": -1.6, "Cl_h and La_GW at 900 eV": -0.8}}, {"distance_Å": 1.8, "all_electrons_eV": 2.8, "VASP_eV": {"Cl and La_s at 400 eV": 4.531, "Cl and La at 400 eV": 2.638, "Cl_h and La_GW at 900 eV": 2.691}}, {"distance_Å": 2.0, "all_electrons_eV": -1.987, "VASP_eV": {"Cl and La_s at 400 eV": -1.639, "Cl and La at 400 eV": -2.096, "Cl_h and La_GW at 900 eV": -2.059}}, {"distance_Å": 2.2, "all_electrons_eV": -4.186, "VASP_eV": {"Cl and La_s at 400 eV": -4.116, "Cl and La at 400 eV": -4.247, "Cl_h and La_GW at 900 eV": -4.224}}]}, "run_times": ["a free atom's levels in PySCF, in r²SCAN and then Hartree–Fock, to choose its frozen core, 2 runs (1 atoms): 2 to 38 s each on 16 vCPUs (AMD EPYC).", "all-electron runs of a free atom in PySCF: a search of its configurations in r²SCAN, and then LDA, PBE0, ωB97M-V, Hartree–Fock, MP2 and CCSD(T), 2 runs (1 atoms): 6 to 257 s each on 16 vCPUs (AMD EPYC).", "all-electron runs of the pair at each distance in PySCF: a search of its configurations in r²SCAN, and then LDA, PBE0, ωB97M-V, Hartree–Fock, MP2 and CCSD(T) (2 atoms): 3,964 s on 32 vCPUs (AMD EPYC).", "a search of the pair's configurations, in all-electron Hartree–Fock in PySCF (2 atoms): 4,612 s on 16 vCPUs (AMD EPYC).", "all-electron runs of a free atom in PySCF, from each high-spin filling of its s and d orbitals: r²SCAN, LDA, PBE0, ωB97M-V, Hartree–Fock, MP2 and CCSD(T) (1 atoms): 652 s on 16 vCPUs (Intel Xeon).", "all-electron r²SCAN single points without spin in PySCF, of the pair and its atoms (2 atoms): 155 s on 16 vCPUs (Intel Xeon)."]}